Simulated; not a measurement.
{"formula": "CuCoCl3", "space_group": "C2/m", "property": "electric field gradients and quadrupole couplings", "method": {"name": "r²SCAN+U+rVV10 (U = 2.3 eV on Co)", "program": "dft", "known_error": "In our tests on 74 crystals, none a known magnet or with a U, 83 quadrupole couplings lay typically 10% from the measured ones, but small ones can be far off, and in four salts with nearly degenerate d orbitals Fe's Mössbauer splittings were mostly 1.6 to 3 times too large."}, "notes": ["The gradients are for atoms at rest. Vzz is the tensor's principal value of largest size. A coupling is the size of eQVzz/h, for the isotope's tabulated quadrupole moment Q (Stone, IAEA, INDC(NDS)-0833, 2021). A site's number counts its element's sites in the structure's order.", "The gradients are those of the magnetic state, whose order, uneven filling of the orbitals or slight distortion can give a site a gradient or an asymmetry that the structure's symmetry forbids. Where it makes a site's atoms differ, the largest is given. An NQR line leaves out the hyperfine field of that order, which would split it.", "The remaining notes are on the crystal's structure and ground state.", "r²SCAN binds monovalent Cu in halides too weakly against divalent Cu and the metal, by 0.3 to 0.5 eV for each Cu atom in our tests against measurement. So it makes the real CuCl, CuBr and CuI unstable, and halides with less Cu too stable.", "In our tests on five chlorides and bromides, the gap in r²SCAN with a U was up to 1.5 eV too narrow.", "r²SCAN+U+rVV10 can choose the wrong magnetic order, or give one to a crystal that really has none."], "caution": "Some of these results are doubtful; see the notes after them.", "structure": {"cell": {"a": 13.843, "b": 3.706, "c": 8.926, "beta": 98.21}, "sites": [["Cu", "4i", 0.1392, 0, 0.256], ["Co", "4i", 0.3906, 0, 0.1768], ["Cl", "4i", 0.1334, 0, 0.9797], ["Cl", "4i", 0.2946, 0, 0.3555], ["Cl", "4i", 0.4521, 0, 0.7052]], "relaxed_in": "r²SCAN+U+rVV10 (U = 2.3 eV on Co)", "starting_structure": "a calculated one from the Alexandria database"}, "values": {"sites": {"Cu": {"Vzz_1e21_V_per_m2": 4.45, "asymmetry": 0.76, "Vzz_axis": "along c (towards a neighbouring Cl)", "isotope": "63Cu", "quadrupole_coupling_size_MHz": 23.6, "highest_NQR_line_MHz": 12.9}, "Co": {"Vzz_1e21_V_per_m2": 0.42, "asymmetry": 0.1, "isotope": "59Co", "quadrupole_coupling_size_MHz": 4.22, "highest_NQR_line_MHz": 0.904}, "Cl1": {"Vzz_1e21_V_per_m2": -11.3, "asymmetry": 0.09, "isotope": "35Cl", "quadrupole_coupling_size_MHz": 22.2, "highest_NQR_line_MHz": 11.1}, "Cl2": {"Vzz_1e21_V_per_m2": -10.2, "asymmetry": 0.9, "isotope": "35Cl", "quadrupole_coupling_size_MHz": 20.2, "highest_NQR_line_MHz": 11.4}, "Cl3": {"Vzz_1e21_V_per_m2": -8.92, "asymmetry": 0.58, "isotope": "35Cl", "quadrupole_coupling_size_MHz": 17.6, "highest_NQR_line_MHz": 9.29}}}, "ground_state": {"method": "r²SCAN+U+rVV10", "program": "dft", "energy_above_hull_meV_per_atom": 88, "magnetic_order": "antiferromagnetic"}, "notes_on_the_results": {"notes": ["By Löwdin's projections, Cu's d orbitals hold 9.86 electrons, and dxy + dx²−y² − (dxz + dyz)/2 − dz² is −0.01, with z along the axis of Vzz. These counts move charge from anions to cations, so they compare only between sites with like neighbours, and to about 0.03 electron. A positive imbalance makes Vzz more positive, but uneven p orbitals, which aren't counted, often outweigh it.", "Where the asymmetry is near 1, Vzz's sign and axis say little.", "The remaining notes are on the crystal's structure and ground state.", "The electrons with a U may settle in several states, and this is the lowest that a search found in this cell."]}, "run_times": {"this_property": ["r²SCAN+U+rVV10 single point with electric field gradients (20 atoms, 120 k-points, spin-polarised): 80 s on 16 vCPUs (Intel Xeon).", "r²SCAN+U+rVV10 single point (20 atoms, 120 k-points, spin-polarised): 2.1 min on 16 vCPUs (Intel Xeon).", "Together these used 55 vCPU-minutes."]}}